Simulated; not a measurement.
{"formula": "AgC6F5", "space_group": "Cmcm", "property": "self-trapping of a carrier as a small polaron", "of": {"carrier": "electron"}, "method": {"name": "r²SCAN+rVV10 supercell at one k-point, searched from several distortions in PBEsol, with the carrier's self-interaction avoided by taking its energy from an orbital of the distorted, neutral cell and its forces from a run with a twentieth of it", "program": "VASP 6.6.1, with our DFT code for the permittivities", "known_error": "In 34 cases in oxides and halides, of which only three were free holes, it agreed with measurement on whether a carrier traps itself."}, "notes": ["A starting distortion around a single atom was calculated for Ag and C, and for no other element.", "Only a few of the crystal's bonds and sites were distorted, so a trap elsewhere isn't ruled out.", "The remaining notes are on the crystal's structure and ground state.", "r²SCAN+rVV10 puts Cu's and Ag's filled d levels too high, so such a compound's gap is typically 1 to 2 eV too narrow, and can close."], "structure": {"cell": {"a": 9.677, "b": 11.279, "c": 5.517}, "sites": [["Ag", "4a", 0, 0, 0], ["C", "4c", 0, 0.1503, 0.25], ["C", "4c", 0, 0.4008, 0.25], ["C", "8g", 0.1216, 0.2168, 0.25], ["C", "8g", 0.1239, 0.3393, 0.25], ["F", "4c", 0, 0.5186, 0.25], ["F", "8g", 0.2429, 0.3996, 0.25], ["F", "8g", 0.245, 0.1619, 0.25]], "relaxed_in": "r²SCAN+rVV10", "starting_structure": "a measured one from the Crystallography Open Database"}, "values": {"trapping_energy_eV": 0.0}, "ground_state": {"method": "r²SCAN+rVV10", "program": "our DFT code", "energy_above_hull_meV_per_atom": 391, "magnetic_order": "none"}, "notes_on_the_results": {"notes": ["The supercell has 96 atoms, and its images lie 11.0 Å apart. In that cell, at one mean-value k-point, away from Γ, VASP relaxed four starting distortions with PBEsol, in which none bound the electron, and then the likeliest of them with r²SCAN+rVV10. In r²SCAN+rVV10, at that k-point, the undistorted cell's lowest empty orbital is 56% on C, 33% on Ag and 10% on F, counting only what lies within spheres about the atoms, which would miss much of it if it is s-like.", "No self-trapped electron was found. From the likeliest starting structure it spread too far to count as localised in both functionals, even when the forces that it exerts on the atoms were artificially increased. So the trapping energy is given as 0. A large polaron, wider than the cell, isn't ruled out."]}, "run_times": {"this_property": ["Our DFT code, r²SCAN single point, 2 runs (24 atoms): 12 s (32 k-points) and 21 s (128 k-points) on 4 vCPUs (AMD EPYC).", "Our DFT code, r²SCAN single point with band energies (24 atoms, 32 k-points, bands at 56 k-points): 11 s on 16 vCPUs (AMD EPYC).", "Our DFT code, r²SCAN single point with band energies, 2 runs (24 atoms, 32 k-points): 14 s (bands at 15 k-points) and 16 s (bands at 21 k-points) on 4 vCPUs (AMD EPYC).", "Our DFT code, r²SCAN DFPT Γ-point phonons, permittivity and Born charges with their ground state (24 atoms, 32 k-points, further k-points of its own for the field's response): 47 s on 16 vCPUs (AMD EPYC)."]}}